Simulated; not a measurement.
{"formula": "Ba2GaSbS5", "space_group": "Cmc2_1", "property": "spin–orbit splittings at the band edges", "method": {"name": "r²SCAN with spin–orbit coupling", "program": "dft", "known_error": "In our tests on 11 semiconductors with no atom heavier than tellurium, r²SCAN's split-off energies were typically 5% under the measured ones (in Carrier and Wei, arXiv:cond-mat/0403409), while its gaps are usually too narrow, and its spin splittings have had only one test against measurement (Sakano et al., arXiv:1205.3005)."}, "notes": ["The bands, and so the gap, were made self-consistent with spin–orbit coupling, with no atom moved.", "Coordinates of k are in the reciprocal axes of the conventional cell.", "The remaining notes are on the crystal's structure and ground state.", "The gap in r²SCAN+rVV10 is typically 20 to 30% too narrow, by our tests."], "caution": "The crystal's structure or ground state is in some doubt; see the notes after the results.", "values": {"r²SCAN_gap_without_the_coupling_eV": 1.5, "r²SCAN_gap_with_the_coupling_eV": 1.49, "valence_top_at": "near k = (0.23, 1, 0.01)", "conduction_bottom_at": "near k = (0, 0.08, 0)", "valence_spin_splitting_meV": 2, "conduction_spin_splitting_meV": 7, "conduction_spin_splitting_coefficient_α_eV_Å": 0.12}, "structure": {"cell": {"a": 4.038, "b": 17.849, "c": 13.013}, "sites": [["Ba", "4a", 0, 0.1152, 0], ["Ba", "4a", 0, 0.132, 0.3577], ["Ga", "4a", 0, 0.4506, 0.2678], ["Sb", "4a", 0, 0.2016, 0.6527], ["S", "4a", 0, 0.0187, 0.6805], ["S", "4a", 0, 0.2909, 0.0156], ["S", "4a", 0, 0.3239, 0.3072], ["S", "4a", 0, 0.3381, 0.6768], ["S", "4a", 0, 0.4925, 0.9215]], "relaxed_in": "r²SCAN+rVV10", "starting_structure": "a calculated one from the Alexandria database"}, "ground_state": {"method": "r²SCAN+rVV10", "program": "dft", "energy_above_hull_meV_per_atom": 49, "magnetic_order": "none"}, "notes_on_the_results": {"notes": ["Without the coupling, neither edge is a threefold level that lies clear of the other bands, so no split-off energy is given.", "Spins at the valence edge: the band's two branches lie 2.2 meV apart. The edge is a valley away from the k-points at which time reversal makes them meet, so it has no linear coefficient. Of such points the band comes nearest to the edge at the zone-boundary point k = (0, 1, 0), 314 meV lower, near which its branches part by 2αk, with α of 0.10 eV Å along [0 1 0] and next to nothing across it.", "Spins at the conduction edge: the band's two branches lie 7.2 meV apart. The edge lies 0.029 Å⁻¹ from Γ, where time reversal makes them meet, and under 1 meV lower than the band there. Near Γ they part by 2αk, with a linear coefficient α of 0.12 eV Å along [0 1 0], 0.06 along [1 0 0], and next to nothing at right angles to both. The spins circle round the point at right angles to k, in Rashba's pattern. Their component along any one axis makes up at most 82% of their squared length, with each direction of k weighted by its splitting squared. Rashba's pattern makes up 88% of the spins' squared length, with the same weights.", "The remaining notes are on the crystal's structure and ground state.", "The crystal lies 49 meV per atom above another structure of this formula, one from the Materials Project in space group Pnma."]}, "run_times": {"this_property": ["r²SCAN single point (18 atoms, 20 k-points): 18 s on 4 vCPUs (AMD EPYC).", "r²SCAN single point (18 atoms, 120 k-points): 12 s on 16 vCPUs (AMD EPYC).", "r²SCAN single point with band energies (18 atoms, 20 k-points, bands at 48 k-points): 11 s on 16 vCPUs (AMD EPYC).", "r²SCAN single point with band energies (18 atoms, 20 k-points, bands at 10 k-points): 23 s on 4 vCPUs (AMD EPYC).", "r²SCAN+SOC single point with band energies (18 atoms, 20 k-points, with a search for the band edges over many further k-points): 1.7 min on 16 vCPUs (AMD EPYC).", "Together these used 36 vCPU-minutes."]}}